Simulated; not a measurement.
{"formula": "Ti3Co", "space_group": "I-42m", "property": "Bader charges", "method": {"name": "r²SCAN, with Bader's analysis of the density", "program": "our DFT code", "known_error": "In our tests on over 100 crystals, our DFT code's and VASP's mean charges of an element differed by 0.01 e in the median, and by about 0.3 e at most, in perchlorates, where our DFT code's match a calculation with all the electrons."}, "notes": ["Sites are numbered by element in the order of the structure's list, and are given only where an element's atoms differ by 0.05 e or more.", "A Bader charge is not an oxidation state: in a salt it's usually smaller, and in an alloy it also counts how the atoms share the space.", "Our own script averages the atoms' charges, and gives any maximum of the density on a bond between two like atoms of a non-metal or metalloid to those atoms.", "Electrons between the atoms, as in an electride, count as an atom's unless the density has a maximum there.", "The remaining notes are on the crystal's structure and ground state.", "r²SCAN puts the magnetic metals Cr, Fe and Co too low in energy beside many of their compounds, so one that has been made can seem unstable, most of all where that element is among its competing phases.", "r²SCAN can give a metal moments that are too large, or that the real one lacks, and can choose the wrong order."], "caution": "The crystal's structure or ground state is in some doubt; see the notes after the results.", "structure": {"cell": {"a": 9.643, "c": 5.227}, "sites": [["Ti", "8f", 0.3547, 0, 0], ["Ti", "8i", 0.0961, 0.0961, 0.2408], ["Ti", "8i", 0.2061, 0.2061, 0.7395], ["Co", "8g", 0.2914, 0, 0.5]], "relaxed_in": "r²SCAN", "starting_structure": "a calculated one from the Alexandria database"}, "values": {"mean_charges_e": {"Ti": 0.76, "Co": -2.27}, "charges_of_unlike_sites_e": {"Ti1": 0.97, "Ti2": 0.51, "Ti3": 0.79}, "mean_basin_volumes_Å3": {"Ti": 13.2, "Co": 21.2}}, "ground_state": {"method": "r²SCAN", "program": "our DFT code", "energy_above_hull_meV_per_atom": 83, "magnetic_order": "antiferromagnetic", "kind_of_order_is_decided_in_this_method": false}, "notes_on_the_results": {"notes": ["The remaining notes are on the crystal's structure and ground state.", "Another structure of this formula, one built by analogy in space group Cmcm, lies 16 meV per atom below the crystal.", "The magnetic order is undecided, since the lowest states are too close to rank with confidence.", "In its magnetic order, a distortion strains the crystal by up to 1.4% and shifts atoms by up to 0.01 Å, which is averaged out in the structure that is given."]}, "run_times": {"this_property": ["Our DFT code, r²SCAN single point with Bader charges (32 atoms, 180 k-points, spin-polarised): 5.4 min on 16 vCPUs (Intel Xeon)."]}}